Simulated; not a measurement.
{"formula": "C6H38B2MgN18", "space_group": "R-3", "property": "Bader charges", "method": {"name": "r²SCAN+rVV10, with Bader's analysis of the density", "program": "our DFT code", "known_error": "In our tests on over 100 crystals, our DFT code's and VASP's mean charges of an element differed by 0.01 e in the median, and by about 0.3 e at most, in perchlorates, where our DFT code's match a calculation with all the electrons."}, "notes": ["Sites are numbered by element in the order of the structure's list, and are given only where an element's atoms differ by 0.05 e or more.", "A Bader charge is not an oxidation state: in a salt it's usually smaller, and in an alloy it also counts how the atoms share the space.", "Our own script averages the atoms' charges, and gives any maximum of the density on a bond between two like atoms of a non-metal or metalloid to those atoms.", "The remaining notes are on the crystal's structure and ground state.", "In a crystal of molecules, the gap in r²SCAN+rVV10 was typically 35 to 45% narrower than by G₀W₀ in our tests."], "values": {"mean_charges_e": {"Mg": 1.75, "B": 1.76, "C": 1.7, "N": -1.32, "H": 0.22}, "charges_of_unlike_sites_e": {"N1": -1.38, "N2": -1.28, "N3": -1.29, "H1": -0.63, "H2": 0.46, "H3": 0.39, "H4": -0.64, "H5": 0.46, "H6": 0.46, "H7": 0.45}, "mean_basin_volumes_Å3": {"Mg": 5.0, "B": 3.7, "C": 4.9, "N": 16.3, "H": 4.9}}, "structure": {"cell": {"a": 11.529, "c": 13.854}, "sites": [["Mg", "3a", 0, 0, 0], ["B", "6c", 0, 0, 0.3267], ["C", "18f", 0.0449, 0.4522, 0.7573], ["N", "18f", 0.0185, 0.1587, 0.0988], ["N", "18f", 0.012, 0.5697, 0.3323], ["N", "18f", 0.0416, 0.6068, 0.1678], ["H", "6c", 0, 0, 0.4147], ["H", "18f", 0.0019, 0.6148, 0.1044], ["H", "18f", 0.001, 0.8706, 0.831], ["H", "18f", 0.027, 0.916, 0.2966], ["H", "18f", 0.021, 0.222, 0.4834], ["H", "18f", 0.0484, 0.5031, 0.6199], ["H", "18f", 0.0738, 0.85, 0.6674]], "relaxed_in": "r²SCAN+rVV10", "starting_structure": "a calculated one from the Materials Cloud three-dimensional crystals database, as copied in the data set Massive Atomic Diversity"}, "ground_state": {"method": "r²SCAN+rVV10", "program": "our DFT code", "energy_above_hull_meV_per_atom": 128, "magnetic_order": "none"}, "notes_on_the_results": {"notes": ["The basins leave out 2% of the cell, where the density is under 0.001 electrons per bohr³."]}, "run_times": {"this_property": ["Our DFT code, r²SCAN+rVV10 single point with Bader charges (65 atoms, 81 k-points): 15 s on 16 vCPUs (AMD EPYC)."]}}